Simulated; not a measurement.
{"material": "VPt on 4H-SiC(000-1)", "family": "contacts to silicon carbide", "design": {"semiconductor": "4H-SiC", "face": "(000-1)", "contact": "VPt"}, "name": "VPt on 4H-SiC(000-1)", "semiconductor": "4H-SiC", "semiconductor_face": "(000-1)", "contact": "VPt", "contact_structure": "relaxed from COD 1538690", "contact_space_group": "P4/mmm", "spin": "none, so any magnetic order is left out", "terminating_element": null, "segregated_element": null, "method": "Periodic cells of alternating semiconductor and contact, each with two interfaces and its own orientation of the contact, which takes the strain. The learned potential PET-MAD chose each cell's endings and arrangement. Our DFT code then relaxed all but the semiconductor's middle in r²SCAN (PAW, 480 eV). A barrier joins r²SCAN's Fermi level to the bulk's HSE06 band edges through the electrostatic potential in that middle, with spin–orbit coupling in the valence edge. It is the named face's, and the interface energy is the mean of that face's and the opposite one's. The interface energy is against the bulk semiconductor and the strained contact, whose strain energy is the learned potential's, at the chemical potentials given, which are in the middle of any range that is left free, and against the pure element for any added atoms. That with no reservoir has each cell at the potentials that favour it least, of those that the two crystals allow. A relaxation has settled once its forces are under 0.12 eV/Å and the next step promises under 0.03 eV, or once they are under 0.35 eV/Å and two steps have gained under 0.03 eV.", "check_against_measurements": {"summary": "This method failed its comparison with measurements on such contacts. Against 8 published barriers of cleanly laid or reacted contacts on bare 6H-SiC, it was 0.39 eV off (root mean square), and 0.18 eV too high on average. Seven more, on oxygen-covered 3C-SiC, were 0.71 eV too low. Over all 15, the difference between two contacts was 0.51 eV off, which is worse than the 0.41 eV of predicting none, and had the right sign in only 12 of 23 pairs that differ by 0.2 eV or more. Most compounds, and interface energies, are unchecked. The calculated gaps are 0.11 to 0.14 eV under the measured ones in Hara's thesis (Kyoto University). So these values are this method's, and aren't known to be a real contact's.", "properties": {}}, "notes": ["on this polar face the barrier is rough, as the potential's slope in the semiconductor's middle is followed in a straight line to the face", "every interface is clean and at 0 K; the search lets the outer 3 to 4 Å of each crystal mix, which for a reactive metal can take up most or all of the contact, as that may be only 11 Å thick", "the search is short and can miss the lowest arrangement, and the barriers have no image lowering or band bending", "the k-mesh is shifted to leave out the zone's centre, so states at a band's very edge aren't sampled; a negative barrier means that the Fermi level lies in the band, and its size is rough", "VASP supplied the band edges' small steps from the k-mesh to the true extrema, and the spin–orbit shift", "the search could add or remove outer atoms, so the element that meets the contact needn't be the one that usually ends this face"], "electron_barrier_eV": 1.14, "hole_barrier_eV": 2.0, "hse06_band_gap_eV": 3.14, "interface_energy_J_per_m2": 1.29, "interface_energy_with_no_reservoir_J_per_m2": 2.23, "values_are": "means over the cells", "cells_without_a_result": 0, "barrier_standard_error_eV": 0.14, "barrier_standard_error_is": "from the 0.27 eV by which such a contact's cells usually scatter", "chemical_potentials_against_the_elements_eV": {"Si": -0.36, "C": -0.36, "V": -0.62, "Pt": -0.62}, "cells": [{"contact_face": "(001)", "contact_strains_percent": [0.2, -0.8], "area_angstrom2": 57.4, "formula": "C56Pt32Si63V24", "electron_barrier_eV": 1.34, "hole_barrier_eV": 1.8, "interface_energy_J_per_m2": 1.28, "rough_electron_barrier_at_the_opposite_face_eV": 1.85, "k_mesh": [6, 4, 1], "largest_force_eV_per_angstrom": 0.075, "relaxation_settled": true, "thickest_mixed_layer_angstrom": 0.1, "contact_atoms": 56, "contact_atoms_over_3.6_angstrom_from_the_semiconductors": 36, "structure_from_the_learned_potential": {"lattice_angstrom": [[4.614, 2.664, 0.0], [-7.689, 7.991, 0.0], [0.721, 1.245, 36.047]], "species": ["V", "V", "V", "V", "V", "V", "V", "V", "Pt", "Pt", "Pt", "Pt", "Pt", "Pt", "Si", "Pt", "Si", "Si", "Si", "Si", "Si", "Si", "Si", "C", "C", "C", "C", "C", "C", "C", "Si", "Si", "Si", "Si", "Si", "Si", "Si", "C", "C", "C", "C", "C", "C", "C", "Si", "Si", "Si", "Si", "Si", "Si", "Si", "C", "C", "C", "C", "C", "C", "C", "Si", "Si", "Si", "Si", "Si", "Si", "Si", "C", "C", "C", "C", "C", "C", "C", "Si", "Si", "Si", "Si", "Si", "Si", "Si", "C", "C", "C", "C", "C", "C", "C", "Si", "Si", "Si", "Si", "Si", "Si", "Si", "C", "C", "C", "C", "C", "C", "C", "Si", "Si", "Si", "Si", "Si", "Si", "Si", "C", "C", "C", "C", "C", "C", "C", "Si", "Si", "Si", "Si", "Si", "Si", "Si", "C", "C", "C", "C", "C", "C", "C", "Si", "Si", "Si", "Pt", "Si", "Si", "Si", "Pt", "Pt", "Pt", "Pt", "Pt", "Pt", "Pt", "Pt", "V", "V", "V", "V", "V", "V", "V", "V", "Pt", "Pt", "Pt", "Pt", "Pt", "Pt", "Pt", "Pt", "V", "V", "V", "V", "V", "V", "V", "V", "Pt", "Pt", "Pt", "Pt", "Pt", "Pt", "Pt", "Pt"], "cartesian_positions_angstrom": [[0.149, 2.607, -14.636], [2.457, 3.93, -14.636], [-6.177, 8.263, -14.646], [-1.222, 4.965, -14.633], [-4.864, 5.978, -14.65], [1.096, 6.297, -14.625], [-3.896, 9.557, -14.631], [-2.589, 7.303, -14.636], [-3.076, 5.52, -12.771], [-1.678, 3.1, -12.757], [1.978, 2.104, -12.751], [-0.314, 0.75, -12.73], [0.614, 4.465, -12.725], [-2.02, 9.088, -12.729], [-4.403, 7.794, -12.708], [-0.71, 6.766, -12.663], [0.022, 5.342, -10.454], [-1.521, 8.024, -10.453], [0.008, 0.018, -10.43], [1.557, 2.658, -10.426], [-1.538, 2.676, -10.407], [-3.078, 5.332, -10.4], [-4.604, 7.985, -10.362], [-1.531, 6.227, -9.792], [0.011, 3.551, -9.782], [-3.076, 8.894, -9.767], [3.073, 3.562, -9.764], [-3.078, 3.559, -9.76], [-6.148, 8.872, -9.756], [-4.613, 6.212, -9.746], [-1.535, 6.221, -7.886], [0.002, 3.556, -7.882], [3.075, 3.555, -7.874], [-3.075, 8.884, -7.872], [-3.078, 3.554, -7.874], [-6.153, 8.879, -7.868], [-4.616, 6.214, -7.867], [-1.537, 4.444, -7.261], [-3.074, 7.106, -7.255], [-0.001, 1.78, -7.254], [1.537, 4.443, -7.252], [-4.615, 9.771, -7.25], [-0.001, 7.104, -7.248], [-6.153, 7.104, -7.244], [-0.0, 1.78, -5.356], [-6.152, 7.105, -5.352], [-4.613, 9.769, -5.354], [-0.0, 7.104, -5.355], [-3.074, 7.105, -5.357], [1.538, 4.441, -5.356], [-1.537, 4.443, -5.36], [1.538, 0.891, -4.721], [-4.613, 6.217, -4.722], [-3.076, 8.88, -4.721], [-3.075, 3.553, -4.723], [-1.538, 6.216, -4.721], [3.076, 3.554, -4.722], [-0.001, 3.554, -4.722], [1.538, 0.888, -2.832], [-4.614, 6.215, -2.832], [-3.076, 8.879, -2.832], [-3.076, 3.552, -2.832], [-1.538, 6.215, -2.832], [3.076, 3.552, -2.832], [0.0, 3.552, -2.832], [-4.614, 7.991, -2.209], [-3.076, 5.327, -2.209], [-1.538, 7.991, -2.209], [-1.538, 2.664, -2.209], [0.0, 5.327, -2.209], [0.0, 0.0, -2.209], [1.538, 2.664, -2.209], [-4.614, 7.991, -0.315], [-3.076, 5.327, -0.315], [-1.538, 7.991, -0.315], [-1.538, 2.664, -0.315], [0.0, 5.327, -0.315], [0.0, 0.0, -0.315], [1.538, 2.664, -0.315], [1.538, 0.888, 0.315], [-4.614, 6.215, 0.315], [-3.076, 8.879, 0.315], [-3.076, 3.552, 0.315], [-1.538, 6.215, 0.315], [3.076, 3.552, 0.315], [0.0, 3.552, 0.315], [1.538, 0.888, 2.203], [-4.614, 6.215, 2.203], [-3.076, 8.879, 2.203], [-3.076, 3.552, 2.203], [-1.538, 6.215, 2.203], [3.076, 3.552, 2.203], [0.0, 3.552, 2.203], [0.0, 1.776, 2.826], [-6.152, 7.103, 2.826], [-4.614, 9.767, 2.826], [0.0, 7.103, 2.826], [-3.076, 7.103, 2.826], [1.538, 4.44, 2.826], [-1.538, 4.44, 2.826], [0.01, 1.768, 4.727], [-6.16, 7.108, 4.728], [-4.613, 9.762, 4.744], [-0.002, 7.102, 4.706], [-3.081, 7.11, 4.721], [1.542, 4.432, 4.708], [-1.541, 4.448, 4.706], [1.542, 0.881, 5.419], [-4.629, 6.219, 5.323], [-3.076, 8.885, 5.398], [-3.069, 3.537, 5.306], [-1.542, 6.23, 5.341], [3.085, 3.552, 5.371], [-0.005, 3.545, 5.332], [-0.021, 3.558, 7.202], [-4.607, 6.19, 7.196], [-3.077, 3.559, 7.178], [3.09, 3.568, 7.26], [-1.564, 6.222, 7.238], [-3.065, 8.879, 7.308], [-6.126, 8.864, 7.351], [-3.084, 5.305, 7.72], [-0.019, 5.333, 7.762], [1.539, 2.688, 7.856], [-1.54, 2.675, 7.895], [-4.563, 7.941, 7.93], [-1.533, 8.002, 7.922], [-0.012, 0.01, 7.981], [1.37, 3.212, 9.622], [0.258, 5.37, 9.609], [-4.209, 7.444, 9.746], [-3.422, 5.025, 9.778], [-1.726, 2.758, 9.815], [-1.236, 8.052, 9.835], [4.514, 2.733, 9.886], [0.35, 1.999, 11.319], [-5.982, 7.548, 11.321], [-0.966, 4.414, 11.438], [-3.722, 8.988, 11.529], [2.687, 3.347, 11.55], [-2.274, 6.76, 11.626], [1.356, 5.728, 11.88], [-4.582, 5.368, 12.12], [2.163, 1.528, 13.496], [-0.098, 0.216, 13.556], [0.862, 3.789, 13.566], [-1.373, 2.469, 13.585], [-1.951, 8.616, 13.634], [-4.164, 7.302, 13.649], [-0.514, 6.115, 13.674], [-2.666, 4.847, 13.685], [-3.67, 9.039, 15.574], [2.686, 3.36, 15.534], [1.354, 5.686, 15.556], [-4.616, 5.364, 15.564], [-5.971, 7.701, 15.56], [0.383, 2.027, 15.556], [-0.95, 4.353, 15.589], [-2.312, 6.704, 15.558], [-0.109, 0.216, 17.51], [-1.446, 2.524, 17.517], [-2.792, 4.85, 17.511], [-4.144, 7.186, 17.504], [2.192, 1.541, 17.51], [0.866, 3.86, 17.521], [-0.473, 6.187, 17.512], [-1.827, 8.527, 17.502], [-3.657, 9.023, 19.416], [2.688, 3.364, 19.456], [1.343, 5.698, 19.479], [-4.62, 5.366, 19.478], [-5.965, 7.692, 19.449], [0.384, 2.027, 19.479], [-0.964, 4.363, 19.472], [-2.309, 6.692, 19.447]]}, "structure_relaxed_in_r2scan": {"lattice_angstrom": [[4.614, 2.664, 0.0], [-7.689, 7.991, 0.0], [0.78, 1.245, 36.005]], "species": ["V", "V", "V", "V", "V", "V", "V", "V", "Pt", "Pt", "Pt", "Pt", "Pt", "Pt", "Si", "Pt", "Si", "Si", "Si", "Si", "Si", "Si", "Si", "C", "C", "C", "C", "C", "C", "C", "Si", "Si", "Si", "Si", "Si", "Si", "Si", "C", "C", "C", "C", "C", "C", "C", "Si", "Si", "Si", "Si", "Si", "Si", "Si", "C", "C", "C", "C", "C", "C", "C", "Si", "Si", "Si", "Si", "Si", "Si", "Si", "C", "C", "C", "C", "C", "C", "C", "Si", "Si", "Si", "Si", "Si", "Si", "Si", "C", "C", "C", "C", "C", "C", "C", "Si", "Si", "Si", "Si", "Si", "Si", "Si", "C", "C", "C", "C", "C", "C", "C", "Si", "Si", "Si", "Si", "Si", "Si", "Si", "C", "C", "C", "C", "C", "C", "C", "Si", "Si", "Si", "Si", "Si", "Si", "Si", "C", "C", "C", "C", "C", "C", "C", "Si", "Si", "Si", "Pt", "Si", "Si", "Si", "Pt", "Pt", "Pt", "Pt", "Pt", "Pt", "Pt", "Pt", "V", "V", "V", "V", "V", "V", "V", "V", "Pt", "Pt", "Pt", "Pt", "Pt", "Pt", "Pt", "Pt", "V", "V", "V", "V", "V", "V", "V", "V", "Pt", "Pt", "Pt", "Pt", "Pt", "Pt", "Pt", "Pt"], "cartesian_positions_angstrom": [[0.114, 2.635, -14.602], [2.417, 3.955, -14.607], [-6.24, 8.29, -14.624], [-1.237, 4.948, -14.616], [-4.891, 5.945, -14.61], [1.081, 6.285, -14.59], [-3.934, 9.599, -14.611], [-2.592, 7.27, -14.61], [-3.087, 5.495, -12.787], [-1.692, 3.098, -12.781], [1.944, 2.127, -12.774], [-0.328, 0.736, -12.748], [0.582, 4.495, -12.747], [-2.063, 9.075, -12.762], [-4.45, 7.787, -12.719], [-0.747, 6.79, -12.695], [0.039, 5.308, -10.44], [-1.52, 8.015, -10.443], [-0.002, 0.029, -10.421], [1.556, 2.65, -10.424], [-1.543, 2.679, -10.408], [-3.08, 5.319, -10.398], [-4.61, 7.975, -10.353], [-1.526, 6.212, -9.801], [0.01, 3.532, -9.763], [-3.077, 8.89, -9.776], [3.067, 3.565, -9.758], [-3.078, 3.555, -9.744], [-6.146, 8.865, -9.749], [-4.61, 6.208, -9.74], [-1.528, 6.216, -7.888], [0.007, 3.547, -7.875], [3.076, 3.556, -7.872], [-3.071, 8.884, -7.875], [-3.075, 3.551, -7.868], [-6.15, 8.876, -7.865], [-4.612, 6.21, -7.863], [-1.532, 4.44, -7.253], [-3.068, 7.103, -7.256], [0.003, 1.773, -7.242], [1.539, 4.44, -7.24], [-4.611, 9.768, -7.246], [0.001, 7.101, -7.241], [-6.148, 7.101, -7.24], [0.002, 1.776, -5.351], [-6.15, 7.102, -5.35], [-4.611, 9.767, -5.352], [0.001, 7.102, -5.351], [-3.071, 7.103, -5.357], [1.54, 4.439, -5.351], [-1.535, 4.441, -5.356], [1.54, 0.888, -4.718], [-4.61, 6.216, -4.72], [-3.074, 8.878, -4.719], [-3.073, 3.552, -4.719], [-1.536, 6.215, -4.718], [3.078, 3.551, -4.718], [0.001, 3.552, -4.718], [1.538, 0.888, -2.832], [-4.614, 6.215, -2.832], [-3.076, 8.879, -2.832], [-3.076, 3.552, -2.832], [-1.538, 6.215, -2.832], [3.076, 3.552, -2.832], [0.0, 3.552, -2.832], [-4.614, 7.991, -2.209], [-3.076, 5.327, -2.209], [-1.538, 7.991, -2.209], [-1.538, 2.664, -2.209], [0.0, 5.327, -2.209], [0.0, 0.0, -2.209], [1.538, 2.664, -2.209], [-4.614, 7.991, -0.315], [-3.076, 5.327, -0.315], [-1.538, 7.991, -0.315], [-1.538, 2.664, -0.315], [0.0, 5.327, -0.315], [0.0, 0.0, -0.315], [1.538, 2.664, -0.315], [1.538, 0.888, 0.315], [-4.614, 6.215, 0.315], [-3.076, 8.879, 0.315], [-3.076, 3.552, 0.315], [-1.538, 6.215, 0.315], [3.076, 3.552, 0.315], [0.0, 3.552, 0.315], [1.538, 0.888, 2.203], [-4.614, 6.215, 2.203], [-3.076, 8.879, 2.203], [-3.076, 3.552, 2.203], [-1.538, 6.215, 2.203], [3.076, 3.552, 2.203], [0.0, 3.552, 2.203], [0.0, 1.776, 2.826], [-6.152, 7.103, 2.826], [-4.614, 9.767, 2.826], [0.0, 7.103, 2.826], [-3.076, 7.103, 2.826], [1.538, 4.44, 2.826], [-1.538, 4.44, 2.826], [0.0, 1.764, 4.731], [-6.164, 7.111, 4.729], [-4.62, 9.762, 4.747], [-0.008, 7.108, 4.702], [-3.084, 7.115, 4.72], [1.536, 4.429, 4.708], [-1.546, 4.447, 4.703], [1.536, 0.882, 5.422], [-4.632, 6.225, 5.323], [-3.08, 8.89, 5.394], [-3.077, 3.537, 5.294], [-1.547, 6.233, 5.332], [3.074, 3.547, 5.379], [-0.015, 3.542, 5.328], [-0.04, 3.557, 7.195], [-4.606, 6.198, 7.196], [-3.094, 3.56, 7.154], [3.066, 3.564, 7.274], [-1.57, 6.226, 7.224], [-3.07, 8.884, 7.305], [-6.139, 8.868, 7.357], [-3.09, 5.301, 7.708], [-0.032, 5.333, 7.741], [1.506, 2.69, 7.879], [-1.566, 2.674, 7.874], [-4.568, 7.948, 7.931], [-1.532, 8.009, 7.911], [-0.023, 0.016, 7.992], [1.283, 3.178, 9.663], [0.226, 5.406, 9.578], [-4.193, 7.507, 9.76], [-3.421, 4.998, 9.767], [-1.903, 2.787, 9.756], [-1.197, 8.037, 9.808], [4.572, 2.752, 9.894], [0.545, 2.027, 11.589], [-5.96, 7.527, 11.316], [-0.932, 4.369, 11.367], [-3.714, 9.009, 11.634], [2.835, 3.476, 11.37], [-2.282, 6.743, 11.56], [1.37, 5.72, 11.931], [-4.578, 5.356, 12.089], [2.241, 1.54, 13.522], [-0.065, 0.213, 13.564], [0.896, 3.802, 13.576], [-1.309, 2.491, 13.563], [-1.945, 8.561, 13.623], [-4.104, 7.27, 13.635], [-0.527, 6.142, 13.658], [-2.626, 4.893, 13.653], [-3.643, 9.038, 15.581], [2.728, 3.366, 15.531], [1.391, 5.695, 15.554], [-4.592, 5.363, 15.575], [-5.947, 7.701, 15.541], [0.424, 2.031, 15.568], [-0.913, 4.354, 15.577], [-2.29, 6.703, 15.567], [-0.073, 0.209, 17.509], [-1.415, 2.526, 17.492], [-2.767, 4.863, 17.495], [-4.121, 7.205, 17.498], [2.233, 1.537, 17.502], [0.909, 3.862, 17.498], [-0.441, 6.193, 17.487], [-1.807, 8.537, 17.5], [-3.633, 9.026, 19.45], [2.714, 3.376, 19.438], [1.372, 5.705, 19.44], [-4.594, 5.365, 19.442], [-5.94, 7.692, 19.447], [0.411, 2.036, 19.442], [-0.935, 4.367, 19.433], [-2.286, 6.69, 19.429]]}}, {"contact_face": "(101)", "contact_strains_percent": [-0.8, -2.3], "area_angstrom2": 24.6, "formula": "C24Pt12Si28V10", "electron_barrier_eV": 1.16, "hole_barrier_eV": 1.98, "interface_energy_J_per_m2": 1.31, "rough_electron_barrier_at_the_opposite_face_eV": 1.18, "k_mesh": [6, 6, 1], "largest_force_eV_per_angstrom": 0.089, "relaxation_settled": true, "thickest_mixed_layer_angstrom": 0.5, "contact_atoms": 22, "contact_atoms_over_3.6_angstrom_from_the_semiconductors": 12, "structure_from_the_learned_potential": {"lattice_angstrom": [[4.614, 2.664, 0.0], [-4.614, 2.664, 0.0], [-0.011, 0.486, 35.269]], "species": ["V", "V", "Pt", "Pt", "Si", "Pt", "Pt", "V", "Si", "Si", "Si", "C", "C", "C", "Si", "Si", "Si", "C", "C", "C", "Si", "Si", "Si", "C", "C", "C", "Si", "Si", "Si", "C", "C", "C", "Si", "Si", "Si", "C", "C", "C", "Si", "Si", "Si", "C", "C", "C", "Si", "Si", "Si", "C", "C", "C", "Si", "Si", "Si", "C", "C", "C", "Si", "Si", "Si", "Pt", "Pt", "V", "Pt", "V", "V", "Pt", "V", "V", "Pt", "Pt", "V", "V", "Pt", "Pt"], "cartesian_positions_angstrom": [[1.395, 0.978, -15.034], [3.634, 2.248, -15.006], [1.3, 3.65, -14.973], [-0.957, 2.272, -14.827], [-2.456, 2.154, -12.832], [0.032, 0.642, -12.739], [2.088, 2.404, -12.677], [-0.36, 3.389, -12.484], [0.002, 0.075, -10.405], [1.605, 2.627, -10.393], [-1.578, 2.64, -10.383], [0.017, 3.563, -9.889], [-3.071, 3.546, -9.709], [-1.532, 0.897, -9.709], [-0.002, 3.556, -7.914], [-3.076, 3.552, -7.845], [-1.537, 0.892, -7.845], [-1.528, 4.437, -7.255], [1.526, 4.435, -7.254], [0.001, 1.793, -7.254], [0.0, 1.787, -5.352], [1.533, 4.438, -5.352], [-1.531, 4.438, -5.353], [1.538, 0.89, -4.728], [-1.537, 0.889, -4.728], [0.001, 3.555, -4.715], [1.538, 0.888, -2.832], [-1.538, 0.888, -2.832], [0.0, 3.552, -2.832], [-1.538, 2.664, -2.209], [0.0, 0.0, -2.209], [1.538, 2.664, -2.209], [-1.538, 2.664, -0.315], [0.0, 0.0, -0.315], [1.538, 2.664, -0.315], [1.538, 0.888, 0.315], [-1.538, 0.888, 0.315], [0.0, 3.552, 0.315], [1.538, 0.888, 2.203], [-1.538, 0.888, 2.203], [0.0, 3.552, 2.203], [0.0, 1.776, 2.826], [1.538, 4.44, 2.826], [-1.538, 4.44, 2.826], [-0.0, 1.772, 4.717], [1.543, 4.443, 4.717], [-1.542, 4.441, 4.717], [1.536, 0.89, 5.37], [-1.538, 0.885, 5.369], [0.003, 3.552, 5.329], [-0.001, 3.548, 7.192], [3.073, 3.543, 7.263], [1.531, 0.888, 7.265], [-1.528, 2.666, 7.839], [-0.001, 5.307, 7.877], [1.522, 2.671, 7.884], [-1.308, 2.791, 9.696], [0.028, 4.97, 9.738], [1.253, 2.879, 9.75], [-0.065, 1.409, 11.252], [2.731, 1.891, 11.263], [-2.739, 1.994, 11.454], [-1.035, 2.882, 13.45], [1.26, 1.566, 13.618], [3.59, 2.9, 13.616], [1.277, 4.159, 13.74], [-1.807, 1.569, 15.859], [0.472, 2.876, 15.891], [2.81, 1.544, 15.795], [0.483, 0.241, 15.852], [-2.534, 2.8, 18.093], [-0.234, 4.128, 18.096], [2.088, 2.799, 18.075], [-0.229, 1.478, 18.125]]}, "structure_relaxed_in_r2scan": {"lattice_angstrom": [[4.614, 2.664, 0.0], [-4.614, 2.664, 0.0], [-0.081, 0.444, 35.211]], "species": ["V", "V", "Pt", "Pt", "Si", "Pt", "Pt", "V", "Si", "Si", "Si", "C", "C", "C", "Si", "Si", "Si", "C", "C", "C", "Si", "Si", "Si", "C", "C", "C", "Si", "Si", "Si", "C", "C", "C", "Si", "Si", "Si", "C", "C", "C", "Si", "Si", "Si", "C", "C", "C", "Si", "Si", "Si", "C", "C", "C", "Si", "Si", "Si", "C", "C", "C", "Si", "Si", "Si", "Pt", "Pt", "V", "Pt", "V", "V", "Pt", "V", "V", "Pt", "Pt", "V", "V", "Pt", "Pt"], "cartesian_positions_angstrom": [[1.517, 1.128, -14.989], [3.671, 2.361, -14.968], [1.372, 3.777, -14.956], [-0.877, 2.391, -14.739], [-2.343, 2.2, -12.795], [0.134, 0.676, -12.766], [2.201, 2.434, -12.7], [-0.198, 3.459, -12.308], [-0.03, 0.07, -10.424], [1.594, 2.604, -10.413], [-1.606, 2.621, -10.364], [-0.01, 3.545, -9.889], [-3.094, 3.53, -9.709], [-1.557, 0.885, -9.7], [-0.009, 3.543, -7.92], [-3.088, 3.539, -7.852], [-1.549, 0.881, -7.848], [-1.538, 4.424, -7.252], [1.516, 4.424, -7.246], [-0.009, 1.781, -7.249], [-0.005, 1.779, -5.354], [1.525, 4.431, -5.353], [-1.537, 4.431, -5.356], [1.533, 0.884, -4.725], [-1.542, 0.884, -4.726], [-0.005, 3.548, -4.713], [1.538, 0.888, -2.832], [-1.538, 0.888, -2.832], [0.0, 3.552, -2.832], [-1.538, 2.664, -2.209], [0.0, 0.0, -2.209], [1.538, 2.664, -2.209], [-1.538, 2.664, -0.315], [0.0, 0.0, -0.315], [1.538, 2.664, -0.315], [1.538, 0.888, 0.315], [-1.538, 0.888, 0.315], [0.0, 3.552, 0.315], [1.538, 0.888, 2.203], [-1.538, 0.888, 2.203], [0.0, 3.552, 2.203], [0.0, 1.776, 2.826], [1.538, 4.44, 2.826], [-1.538, 4.44, 2.826], [-0.002, 1.767, 4.721], [1.541, 4.438, 4.721], [-1.545, 4.438, 4.721], [1.534, 0.884, 5.367], [-1.54, 0.881, 5.366], [-0.001, 3.548, 5.323], [-0.01, 3.54, 7.19], [3.067, 3.538, 7.268], [1.528, 0.879, 7.27], [-1.534, 2.658, 7.84], [-0.008, 5.298, 7.871], [1.514, 2.664, 7.872], [-1.262, 2.808, 9.703], [0.013, 4.949, 9.734], [1.227, 2.858, 9.736], [-0.081, 1.373, 11.268], [2.698, 1.886, 11.251], [-2.728, 1.976, 11.475], [-0.983, 2.934, 13.466], [1.266, 1.594, 13.583], [3.622, 2.917, 13.579], [1.351, 4.216, 13.778], [-1.775, 1.637, 15.871], [0.501, 2.93, 15.886], [2.836, 1.592, 15.774], [0.5, 0.3, 15.87], [-2.524, 2.847, 18.074], [-0.214, 4.2, 18.082], [2.109, 2.847, 18.04], [-0.221, 1.555, 18.126]]}}, {"contact_face": "(100)", "contact_strains_percent": [-0.8, -1.0], "area_angstrom2": 41.0, "formula": "C40Pt24Si45V20", "electron_barrier_eV": 0.81, "hole_barrier_eV": 2.33, "interface_energy_J_per_m2": 1.51, "rough_electron_barrier_at_the_opposite_face_eV": 2.12, "k_mesh": [6, 4, 1], "largest_force_eV_per_angstrom": 0.144, "relaxation_settled": true, "thickest_mixed_layer_angstrom": 0.0, "contact_atoms": 44, "contact_atoms_over_3.6_angstrom_from_the_semiconductors": 32, "structure_from_the_learned_potential": {"lattice_angstrom": [[4.614, 2.664, 0.0], [-6.152, 5.327, 0.0], [-0.888, -1.841, 37.532]], "species": ["Pt", "Pt", "Pt", "Pt", "V", "V", "V", "V", "Pt", "Pt", "Pt", "Pt", "Si", "Si", "Si", "Si", "Si", "C", "C", "C", "C", "C", "Si", "Si", "Si", "Si", "Si", "C", "C", "C", "C", "C", "Si", "Si", "Si", "Si", "Si", "C", "C", "C", "C", "C", "Si", "Si", "Si", "Si", "Si", "C", "C", "C", "C", "C", "Si", "Si", "Si", "Si", "Si", "C", "C", "C", "C", "C", "Si", "Si", "Si", "Si", "Si", "C", "C", "C", "C", "C", "Si", "Si", "Si", "Si", "Si", "C", "C", "C", "C", "C", "Si", "Si", "Si", "Si", "Si", "C", "C", "C", "C", "C", "Si", "Si", "Si", "Si", "Si", "Pt", "Pt", "Pt", "Pt", "V", "V", "V", "V", "Pt", "Pt", "Pt", "Pt", "V", "V", "V", "V", "Pt", "Pt", "Pt", "Pt", "V", "V", "V", "V", "Pt", "Pt", "Pt", "Pt", "V", "V", "V", "V"], "cartesian_positions_angstrom": [[1.976, 2.007, -15.398], [-0.349, 0.706, -15.397], [0.045, 5.352, -15.386], [-2.263, 4.019, -15.348], [-2.093, 6.332, -14.019], [-0.176, 3.012, -14.015], [-4.353, 5.033, -14.01], [2.184, 4.368, -14.005], [1.9, 2.134, -12.686], [-0.275, 0.574, -12.684], [0.055, 5.362, -12.684], [-2.256, 4.035, -12.539], [-1.578, 2.746, -10.453], [-3.025, 5.255, -10.452], [1.566, 2.639, -10.425], [-0.009, 0.041, -10.423], [0.017, 5.34, -10.371], [0.007, 3.54, -9.791], [-1.546, 6.232, -9.79], [3.061, 3.603, -9.784], [-4.579, 6.181, -9.784], [-3.088, 3.547, -9.673], [3.07, 3.572, -7.891], [-4.601, 6.206, -7.89], [0.002, 3.548, -7.89], [-1.543, 6.224, -7.889], [-3.078, 3.553, -7.828], [0.006, 1.774, -7.266], [3.075, 1.787, -7.265], [-1.531, 4.447, -7.249], [1.533, 4.435, -7.239], [-4.623, 4.442, -7.239], [0.002, 1.776, -5.364], [-4.618, 4.444, -5.35], [-3.077, 7.108, -5.363], [1.537, 4.436, -5.35], [-1.533, 4.445, -5.354], [1.538, 0.892, -4.722], [-3.075, 3.553, -4.722], [-1.541, 6.219, -4.719], [3.079, 3.553, -4.722], [-0.0, 3.549, -4.719], [1.538, 0.888, -2.832], [-3.076, 3.552, -2.832], [-1.538, 6.215, -2.832], [3.076, 3.552, -2.832], [0.0, 3.552, -2.832], [-3.076, 5.327, -2.209], [-1.538, 2.664, -2.209], [0.0, 5.327, -2.209], [0.0, 0.0, -2.209], [1.538, 2.664, -2.209], [-3.076, 5.327, -0.315], [-1.538, 2.664, -0.315], [0.0, 5.327, -0.315], [0.0, 0.0, -0.315], [1.538, 2.664, -0.315], [1.538, 0.888, 0.315], [-3.076, 3.552, 0.315], [-1.538, 6.215, 0.315], [3.076, 3.552, 0.315], [0.0, 3.552, 0.315], [1.538, 0.888, 2.203], [-3.076, 3.552, 2.203], [-1.538, 6.215, 2.203], [3.076, 3.552, 2.203], [0.0, 3.552, 2.203], [0.0, 1.776, 2.826], [-4.614, 4.44, 2.826], [-3.076, 7.103, 2.826], [1.538, 4.44, 2.826], [-1.538, 4.44, 2.826], [0.007, 1.779, 4.725], [-4.618, 4.439, 4.72], [-3.071, 7.094, 4.709], [1.532, 4.448, 4.709], [-1.54, 4.435, 4.72], [1.554, 0.886, 5.371], [-3.087, 3.557, 5.364], [-1.538, 6.201, 5.364], [3.064, 3.544, 5.313], [0.007, 3.565, 5.371], [3.053, 3.536, 7.171], [-1.531, 6.201, 7.253], [-3.083, 3.562, 7.254], [0.005, 3.574, 7.263], [-4.588, 6.205, 7.264], [-1.55, 2.655, 7.76], [-1.548, 7.982, 7.761], [1.527, 2.656, 7.908], [0.003, 5.366, 7.962], [-3.038, 5.307, 7.962], [-1.36, 2.296, 9.541], [-0.223, 0.336, 9.541], [1.251, 2.495, 9.81], [0.018, 5.622, 9.891], [-2.8, 5.2, 9.894], [-4.851, 5.087, 11.146], [-1.091, 3.897, 11.151], [1.635, 4.433, 11.168], [3.12, 1.868, 11.171], [-2.931, 4.516, 12.829], [-0.628, 5.854, 12.83], [1.167, 2.447, 12.86], [-0.954, 1.222, 12.857], [1.47, 4.828, 13.996], [-2.772, 6.848, 13.993], [-5.063, 5.49, 14.004], [-0.851, 3.522, 14.005], [1.27, 2.507, 15.42], [-0.649, 5.838, 15.42], [-1.028, 1.18, 15.414], [-2.955, 4.505, 15.42], [-5.067, 5.507, 16.743], [-0.839, 3.512, 16.746], [-2.762, 6.842, 16.737], [1.47, 4.84, 16.747], [1.273, 2.51, 18.094], [-0.648, 5.839, 18.094], [-1.033, 1.179, 18.094], [-2.956, 4.508, 18.094], [-5.072, 5.511, 19.433], [-0.841, 3.509, 19.438], [-2.762, 6.838, 19.431], [1.466, 4.841, 19.453], [1.271, 2.51, 20.812], [-0.651, 5.839, 20.81], [-1.035, 1.18, 20.813], [-2.956, 4.508, 20.811]]}, "structure_relaxed_in_r2scan": {"lattice_angstrom": [[4.614, 2.664, 0.0], [-6.152, 5.327, 0.0], [-0.699, -1.747, 37.474]], "species": ["Pt", "Pt", "Pt", "Pt", "V", "V", "V", "V", "Pt", "Pt", "Pt", "Pt", "Si", "Si", "Si", "Si", "Si", "C", "C", "C", "C", "C", "Si", "Si", "Si", "Si", "Si", "C", "C", "C", "C", "C", "Si", "Si", "Si", "Si", "Si", "C", "C", "C", "C", "C", "Si", "Si", "Si", "Si", "Si", "C", "C", "C", "C", "C", "Si", "Si", "Si", "Si", "Si", "C", "C", "C", "C", "C", "Si", "Si", "Si", "Si", "Si", "C", "C", "C", "C", "C", "Si", "Si", "Si", "Si", "Si", "C", "C", "C", "C", "C", "Si", "Si", "Si", "Si", "Si", "C", "C", "C", "C", "C", "Si", "Si", "Si", "Si", "Si", "Pt", "Pt", "Pt", "Pt", "V", "V", "V", "V", "Pt", "Pt", "Pt", "Pt", "V", "V", "V", "V", "Pt", "Pt", "Pt", "Pt", "V", "V", "V", "V", "Pt", "Pt", "Pt", "Pt", "V", "V", "V", "V"], "cartesian_positions_angstrom": [[1.89, 1.96, -15.416], [-0.441, 0.67, -15.413], [-0.046, 5.308, -15.424], [-2.352, 3.976, -15.367], [-2.154, 6.303, -14.006], [-0.239, 2.992, -13.997], [-4.447, 4.996, -14.002], [2.1, 4.317, -14.004], [1.816, 2.112, -12.694], [-0.344, 0.526, -12.693], [-0.003, 5.334, -12.715], [-2.312, 4.005, -12.57], [-1.587, 2.741, -10.431], [-3.035, 5.244, -10.431], [1.547, 2.634, -10.411], [-0.021, 0.021, -10.412], [0.006, 5.332, -10.373], [-0.001, 3.539, -9.781], [-1.552, 6.22, -9.78], [3.052, 3.595, -9.783], [-4.59, 6.172, -9.784], [-3.102, 3.535, -9.662], [3.066, 3.569, -7.886], [-4.603, 6.199, -7.886], [0.002, 3.542, -7.882], [-1.544, 6.221, -7.882], [-3.083, 3.546, -7.819], [0.004, 1.768, -7.258], [3.072, 1.783, -7.257], [-1.532, 4.442, -7.242], [1.531, 4.431, -7.226], [-4.623, 4.438, -7.228], [0.003, 1.772, -5.36], [-4.62, 4.441, -5.347], [-3.076, 7.107, -5.36], [1.536, 4.434, -5.346], [-1.534, 4.442, -5.352], [1.54, 0.889, -4.716], [-3.077, 3.552, -4.716], [-1.542, 6.216, -4.714], [3.078, 3.552, -4.716], [-0.001, 3.547, -4.714], [1.538, 0.888, -2.832], [-3.076, 3.552, -2.832], [-1.538, 6.215, -2.832], [3.076, 3.552, -2.832], [0.0, 3.552, -2.832], [-3.076, 5.327, -2.209], [-1.538, 2.664, -2.209], [0.0, 5.327, -2.209], [0.0, 0.0, -2.209], [1.538, 2.664, -2.209], [-3.076, 5.327, -0.315], [-1.538, 2.664, -0.315], [0.0, 5.327, -0.315], [0.0, 0.0, -0.315], [1.538, 2.664, -0.315], [1.538, 0.888, 0.315], [-3.076, 3.552, 0.315], [-1.538, 6.215, 0.315], [3.076, 3.552, 0.315], [0.0, 3.552, 0.315], [1.538, 0.888, 2.203], [-3.076, 3.552, 2.203], [-1.538, 6.215, 2.203], [3.076, 3.552, 2.203], [0.0, 3.552, 2.203], [0.0, 1.776, 2.826], [-4.614, 4.44, 2.826], [-3.076, 7.103, 2.826], [1.538, 4.44, 2.826], [-1.538, 4.44, 2.826], [0.007, 1.779, 4.733], [-4.618, 4.436, 4.718], [-3.072, 7.096, 4.706], [1.533, 4.445, 4.706], [-1.543, 4.439, 4.719], [1.558, 0.885, 5.372], [-3.088, 3.554, 5.353], [-1.541, 6.204, 5.354], [3.06, 3.542, 5.315], [0.007, 3.569, 5.37], [3.042, 3.532, 7.173], [-1.525, 6.204, 7.234], [-3.078, 3.567, 7.235], [0.004, 3.576, 7.274], [-4.591, 6.205, 7.276], [-1.553, 2.653, 7.738], [-1.556, 7.981, 7.738], [1.514, 2.649, 7.956], [0.007, 5.379, 7.941], [-3.026, 5.306, 7.942], [-1.382, 2.277, 9.514], [-0.25, 0.327, 9.516], [1.336, 2.546, 9.926], [0.01, 5.68, 9.865], [-2.742, 5.182, 9.864], [-4.804, 5.206, 11.11], [-0.949, 3.858, 11.123], [1.663, 4.623, 11.204], [3.29, 1.804, 11.207], [-2.835, 4.568, 12.774], [-0.543, 5.902, 12.779], [1.293, 2.518, 12.77], [-0.877, 1.269, 12.807], [1.567, 4.884, 13.968], [-2.671, 6.898, 13.965], [-4.968, 5.554, 13.95], [-0.747, 3.568, 13.953], [1.376, 2.567, 15.323], [-0.547, 5.894, 15.325], [-0.936, 1.23, 15.331], [-2.858, 4.565, 15.323], [-4.971, 5.561, 16.679], [-0.743, 3.565, 16.676], [-2.665, 6.894, 16.686], [1.566, 4.894, 16.696], [1.372, 2.566, 18.058], [-0.55, 5.893, 18.057], [-0.934, 1.233, 18.06], [-2.857, 4.561, 18.056], [-4.975, 5.566, 19.372], [-0.744, 3.563, 19.366], [-2.664, 6.888, 19.376], [1.562, 4.895, 19.397], [1.369, 2.566, 20.75], [-0.552, 5.892, 20.753], [-0.937, 1.234, 20.748], [-2.854, 4.559, 20.748]]}}, {"contact_face": "(001)", "contact_strains_percent": [2.9, -5.3], "area_angstrom2": 49.2, "formula": "C48Pt28Si54V21", "electron_barrier_eV": 1.25, "hole_barrier_eV": 1.89, "interface_energy_J_per_m2": 1.06, "rough_electron_barrier_at_the_opposite_face_eV": 1.98, "k_mesh": [4, 4, 1], "largest_force_eV_per_angstrom": 0.106, "relaxation_settled": true, "thickest_mixed_layer_angstrom": 0.2, "contact_atoms": 49, "contact_atoms_over_3.6_angstrom_from_the_semiconductors": 31, "structure_from_the_learned_potential": {"lattice_angstrom": [[-3.076, 5.327, 0.0], [-6.152, -5.327, 0.0], [-1.038, 0.713, 36.322]], "species": ["V", "V", "V", "V", "V", "V", "V", "Si", "Pt", "Pt", "Pt", "Pt", "Pt", "Pt", "Si", "Si", "Si", "Si", "Si", "Si", "C", "C", "C", "C", "C", "C", "Si", "Si", "Si", "Si", "Si", "Si", "C", "C", "C", "C", "C", "C", "Si", "Si", "Si", "Si", "Si", "Si", "C", "C", "C", "C", "C", "C", "Si", "Si", "Si", "Si", "Si", "Si", "C", "C", "C", "C", "C", "C", "Si", "Si", "Si", "Si", "Si", "Si", "C", "C", "C", "C", "C", "C", "Si", "Si", "Si", "Si", "Si", "Si", "C", "C", "C", "C", "C", "C", "Si", "Si", "Si", "Si", "Si", "Si", "C", "C", "C", "C", "C", "C", "Si", "Si", "Si", "Si", "Si", "Si", "C", "C", "C", "C", "C", "C", "Si", "Si", "Pt", "Si", "Si", "Si", "Pt", "Pt", "Pt", "Pt", "Pt", "Pt", "Pt", "V", "V", "V", "V", "V", "V", "V", "Pt", "Pt", "Pt", "Pt", "Pt", "Pt", "Pt", "V", "V", "V", "V", "V", "V", "V", "Pt", "Pt", "Pt", "Pt", "Pt", "Pt", "Pt"], "cartesian_positions_angstrom": [[-5.002, -0.558, -14.803], [-2.814, -2.026, -14.809], [-7.188, 0.98, -14.793], [-3.706, 1.76, -14.79], [-6.305, -2.81, -14.696], [-1.495, 0.237, -14.698], [-2.37, 4.034, -14.667], [-5.444, 1.366, -12.92], [-3.341, -0.065, -12.82], [-4.447, -2.533, -12.804], [-1.893, 2.212, -12.77], [-5.915, -4.797, -12.766], [-6.595, -0.748, -12.716], [-4.296, 3.485, -12.713], [-3.087, 0.001, -10.432], [-6.151, -5.309, -10.425], [-1.539, 2.655, -10.426], [-4.604, -2.661, -10.411], [-4.607, 2.718, -10.407], [-6.181, -0.028, -10.405], [-4.633, 0.908, -9.806], [-1.547, 0.879, -9.768], [-3.054, 3.57, -9.76], [-7.686, 0.892, -9.757], [-6.151, -1.796, -9.75], [-3.077, -1.764, -9.751], [-4.619, 0.897, -7.896], [-1.538, 0.886, -7.878], [-3.075, -1.77, -7.871], [-3.069, 3.558, -7.87], [-7.688, 0.889, -7.87], [-6.15, -1.779, -7.864], [-3.078, 1.777, -7.26], [-4.615, -0.879, -7.256], [-6.152, 1.78, -7.251], [-1.535, -0.886, -7.248], [-6.153, -3.555, -7.246], [-7.685, -0.886, -7.244], [-6.152, -3.551, -5.353], [-4.614, -0.882, -5.358], [-7.688, -0.886, -5.351], [-6.15, 1.778, -5.356], [-1.537, -0.886, -5.355], [-3.078, 1.777, -5.36], [-7.689, 0.89, -4.72], [-3.077, -1.773, -4.722], [-6.15, -1.774, -4.721], [-4.614, 0.891, -4.721], [-3.076, 3.552, -4.722], [-1.54, 0.89, -4.721], [-7.69, 0.888, -2.832], [-3.076, -1.776, -2.832], [-6.152, -1.776, -2.832], [-4.614, 0.888, -2.832], [-3.076, 3.552, -2.832], [-1.538, 0.888, -2.832], [-6.152, 0.0, -2.209], [-4.614, 2.664, -2.209], [-4.614, -2.664, -2.209], [-3.076, 0.0, -2.209], [-1.538, 2.664, -2.209], [0.0, 0.0, -2.209], [-6.152, 0.0, -0.315], [-4.614, 2.664, -0.315], [-4.614, -2.664, -0.315], [-3.076, 0.0, -0.315], [-1.538, 2.664, -0.315], [0.0, 0.0, -0.315], [-7.69, 0.888, 0.315], [-3.076, -1.776, 0.315], [-6.152, -1.776, 0.315], [-4.614, 0.888, 0.315], [-3.076, 3.552, 0.315], [-1.538, 0.888, 0.315], [-7.69, 0.888, 2.203], [-3.076, -1.776, 2.203], [-6.152, -1.776, 2.203], [-4.614, 0.888, 2.203], [-3.076, 3.552, 2.203], [-1.538, 0.888, 2.203], [-6.152, -3.552, 2.826], [-4.614, -0.888, 2.826], [-7.69, -0.888, 2.826], [-6.152, 1.776, 2.826], [-1.538, -0.888, 2.826], [-3.076, 1.776, 2.826], [-6.147, -3.548, 4.708], [-4.609, -0.885, 4.736], [-7.695, -0.898, 4.716], [-6.144, 1.778, 4.719], [-1.536, -0.891, 4.721], [-3.086, 1.777, 4.713], [-7.675, 0.884, 5.317], [-3.069, -1.781, 5.389], [-6.151, -1.771, 5.366], [-4.617, 0.892, 5.395], [-3.083, 3.535, 5.365], [-1.548, 0.9, 5.304], [-1.52, 0.899, 7.162], [-7.691, 0.857, 7.182], [-6.154, -1.769, 7.255], [-3.07, -1.791, 7.292], [-3.079, 3.554, 7.275], [-4.615, 0.889, 7.304], [-0.009, 0.004, 7.706], [-3.05, 0.006, 7.851], [-4.624, -2.697, 7.847], [-7.682, -2.656, 7.876], [-6.161, 0.003, 7.936], [-4.612, 2.658, 7.987], [-4.918, -3.155, 9.619], [-2.653, 0.168, 9.661], [-0.2, 0.245, 9.768], [-7.504, -2.874, 9.77], [-6.275, 0.09, 9.855], [-4.616, 2.708, 9.907], [-4.281, 0.595, 11.28], [-5.725, -1.717, 11.28], [-6.498, 2.094, 11.417], [-2.891, 2.877, 11.559], [-2.072, -0.96, 11.682], [-7.801, -0.16, 11.926], [-6.911, -3.993, 12.136], [-3.89, -1.344, 13.548], [-5.911, 0.216, 13.619], [-4.769, 2.445, 13.613], [-2.712, 0.922, 13.658], [-5.022, -3.575, 13.713], [-7.314, -2.01, 13.728], [-3.443, 4.643, 13.729], [-2.968, 2.846, 15.622], [-6.922, -4.003, 15.613], [-7.784, -0.187, 15.628], [-4.282, 0.566, 15.698], [-2.102, -0.957, 15.631], [-5.584, -1.717, 15.65], [-6.463, 2.09, 15.681], [-2.502, 0.95, 17.622], [-3.4, 4.75, 17.604], [-7.372, -2.108, 17.61], [-3.84, -1.336, 17.629], [-4.693, 2.482, 17.625], [-5.193, -3.631, 17.61], [-6.061, 0.183, 17.626], [-2.96, 2.848, 19.63], [-6.92, -4.001, 19.622], [-7.81, -0.2, 19.594], [-4.271, 0.563, 19.59], [-2.072, -0.955, 19.593], [-5.611, -1.716, 19.583], [-6.481, 2.086, 19.538]]}, "structure_relaxed_in_r2scan": {"lattice_angstrom": [[-3.076, 5.327, 0.0], [-6.152, -5.327, 0.0], [-1.045, 0.718, 36.278]], "species": ["V", "V", "V", "V", "V", "V", "V", "Si", "Pt", "Pt", "Pt", "Pt", "Pt", "Pt", "Si", "Si", "Si", "Si", "Si", "Si", "C", "C", "C", "C", "C", "C", "Si", "Si", "Si", "Si", "Si", "Si", "C", "C", "C", "C", "C", "C", "Si", "Si", "Si", "Si", "Si", "Si", "C", "C", "C", "C", "C", "C", "Si", "Si", "Si", "Si", "Si", "Si", "C", "C", "C", "C", "C", "C", "Si", "Si", "Si", "Si", "Si", "Si", "C", "C", "C", "C", "C", "C", "Si", "Si", "Si", "Si", "Si", "Si", "C", "C", "C", "C", "C", "C", "Si", "Si", "Si", "Si", "Si", "Si", "C", "C", "C", "C", "C", "C", "Si", "Si", "Si", "Si", "Si", "Si", "C", "C", "C", "C", "C", "C", "Si", "Si", "Pt", "Si", "Si", "Si", "Pt", "Pt", "Pt", "Pt", "Pt", "Pt", "Pt", "V", "V", "V", "V", "V", "V", "V", "Pt", "Pt", "Pt", "Pt", "Pt", "Pt", "Pt", "V", "V", "V", "V", "V", "V", "V", "Pt", "Pt", "Pt", "Pt", "Pt", "Pt", "Pt"], "cartesian_positions_angstrom": [[-4.98, -0.562, -14.788], [-2.829, -2.023, -14.795], [-7.211, 0.985, -14.785], [-3.674, 1.756, -14.784], [-6.283, -2.82, -14.681], [-1.488, 0.232, -14.688], [-2.358, 4.023, -14.65], [-5.452, 1.378, -12.938], [-3.311, -0.06, -12.84], [-4.482, -2.527, -12.819], [-1.866, 2.23, -12.787], [-5.93, -4.819, -12.787], [-6.595, -0.717, -12.748], [-4.285, 3.462, -12.751], [-3.085, -0.005, -10.436], [-6.15, -5.309, -10.423], [-1.547, 2.654, -10.417], [-4.605, -2.666, -10.405], [-4.609, 2.725, -10.403], [-6.186, -0.039, -10.398], [-4.635, 0.905, -9.817], [-1.549, 0.875, -9.77], [-3.056, 3.57, -9.755], [-7.685, 0.888, -9.752], [-6.153, -1.806, -9.748], [-3.082, -1.766, -9.749], [-4.625, 0.896, -7.9], [-1.543, 0.882, -7.88], [-3.08, -1.773, -7.872], [-3.071, 3.558, -7.869], [-7.69, 0.886, -7.868], [-6.155, -1.786, -7.865], [-3.083, 1.774, -7.258], [-4.62, -0.881, -7.255], [-6.156, 1.778, -7.245], [-1.54, -0.891, -7.243], [-6.157, -3.561, -7.242], [-7.688, -0.89, -7.236], [-6.154, -3.555, -5.352], [-4.616, -0.884, -5.358], [-7.69, -0.889, -5.349], [-6.153, 1.775, -5.354], [-1.54, -0.888, -5.353], [-3.08, 1.774, -5.36], [-7.69, 0.887, -4.716], [-3.078, -1.775, -4.72], [-6.151, -1.777, -4.718], [-4.615, 0.889, -4.718], [-3.077, 3.55, -4.719], [-1.541, 0.888, -4.718], [-7.69, 0.888, -2.832], [-3.076, -1.776, -2.832], [-6.152, -1.776, -2.832], [-4.614, 0.888, -2.832], [-3.076, 3.552, -2.832], [-1.538, 0.888, -2.832], [-6.152, 0.0, -2.209], [-4.614, 2.664, -2.209], [-4.614, -2.664, -2.209], [-3.076, 0.0, -2.209], [-1.538, 2.664, -2.209], [0.0, 0.0, -2.209], [-6.152, 0.0, -0.315], [-4.614, 2.664, -0.315], [-4.614, -2.664, -0.315], [-3.076, 0.0, -0.315], [-1.538, 2.664, -0.315], [0.0, 0.0, -0.315], [-7.69, 0.888, 0.315], [-3.076, -1.776, 0.315], [-6.152, -1.776, 0.315], [-4.614, 0.888, 0.315], [-3.076, 3.552, 0.315], [-1.538, 0.888, 0.315], [-7.69, 0.888, 2.203], [-3.076, -1.776, 2.203], [-6.152, -1.776, 2.203], [-4.614, 0.888, 2.203], [-3.076, 3.552, 2.203], [-1.538, 0.888, 2.203], [-6.152, -3.552, 2.826], [-4.614, -0.888, 2.826], [-7.69, -0.888, 2.826], [-6.152, 1.776, 2.826], [-1.538, -0.888, 2.826], [-3.076, 1.776, 2.826], [-6.146, -3.546, 4.712], [-4.607, -0.884, 4.738], [-7.693, -0.896, 4.718], [-6.14, 1.778, 4.72], [-1.534, -0.89, 4.723], [-3.084, 1.778, 4.714], [-7.671, 0.887, 5.316], [-3.064, -1.779, 5.386], [-6.148, -1.767, 5.367], [-4.612, 0.893, 5.396], [-3.08, 3.536, 5.365], [-1.544, 0.902, 5.309], [-1.513, 0.901, 7.173], [-7.689, 0.864, 7.18], [-6.153, -1.768, 7.258], [-3.062, -1.785, 7.289], [-3.071, 3.558, 7.275], [-4.61, 0.891, 7.309], [0.001, 0.009, 7.703], [-3.043, 0.008, 7.857], [-4.612, -2.689, 7.837], [-7.678, -2.655, 7.876], [-6.159, 0.009, 7.938], [-4.607, 2.663, 7.99], [-4.876, -3.119, 9.621], [-2.659, 0.186, 9.664], [-0.15, 0.278, 9.769], [-7.504, -2.876, 9.77], [-6.289, 0.083, 9.854], [-4.627, 2.672, 9.909], [-4.302, 0.598, 11.31], [-5.716, -1.718, 11.299], [-6.502, 2.094, 11.486], [-2.919, 2.893, 11.556], [-2.082, -0.947, 11.662], [-7.802, -0.166, 11.912], [-6.923, -3.987, 12.096], [-3.888, -1.356, 13.543], [-5.925, 0.18, 13.631], [-4.761, 2.466, 13.612], [-2.685, 0.951, 13.655], [-5.07, -3.616, 13.715], [-7.353, -2.022, 13.706], [-3.442, 4.653, 13.708], [-2.983, 2.84, 15.63], [-6.931, -4.009, 15.633], [-7.794, -0.2, 15.652], [-4.294, 0.556, 15.686], [-2.115, -0.963, 15.627], [-5.588, -1.722, 15.629], [-6.472, 2.083, 15.656], [-2.533, 0.93, 17.6], [-3.417, 4.75, 17.586], [-7.356, -2.103, 17.585], [-3.849, -1.344, 17.612], [-4.716, 2.47, 17.611], [-5.168, -3.614, 17.595], [-6.047, 0.195, 17.621], [-2.958, 2.847, 19.566], [-6.928, -4.004, 19.559], [-7.82, -0.199, 19.566], [-4.27, 0.562, 19.568], [-2.072, -0.958, 19.574], [-5.622, -1.717, 19.553], [-6.484, 2.085, 19.544]]}}], "notes_on_the_results": {"notes": ["the search could add or remove atoms at the chemical potentials given, as if from a reservoir, and the interface energy includes what that gained; had the two crystals been their only source, with pure elements left over, the same cells would give 2.23 J/m², or less if those elements reacted in turn"]}, "run_times": ["structure search with the learned potential PET-MAD, 6 runs (74 to 175 atoms): 411 to 1,182 s each on 16 vCPUs (AMD EPYC).", "r²SCAN relaxation in our DFT code, 4 runs (74 to 175 atoms): 96 to 849 s each on 16 vCPUs (AMD EPYC, Intel Xeon).", "r²SCAN single point in our DFT code (175 atoms): 1,385 s on 16 vCPUs (AMD EPYC).", "r²SCAN single point in our DFT code, 3 runs (74 to 151 atoms): 57 to 139 s each on 16 vCPUs (AMD EPYC)."]}